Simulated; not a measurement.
{"material": "LiIr3", "structure_type": "space group Imm2", "space_group": "Imm2 (44)", "method": "Plane-wave PAW DFT, on a perfect, fully ordered crystal. r²SCAN, PBEsol and RPBE each relaxed it at 0 K within its space group, and searched its primitive cell for a lower electronic or magnetic state. Each keeps its own lattice. The main method is r²SCAN, whose lattice and moments any further method takes, with no such search. Spin–orbit coupling is left out unless it's named. The linearised Boltzmann equation was solved with harmonic phonons and their couplings from density-functional perturbation theory. It leaves out thermal expansion, anharmonicity, defects, and scattering by other electrons or by spins. A mean resistivity is that of the mean conductivity. A mean free path is the Fermi surface's ρλ over the resistivity, unless it's weighted by the current.", "lab_check": "This method missed its lab check. At room temperature the main method differed from the measured phonon-limited resistivities of 10 compounds by a factor of 1.6 on average (7 too low). Studies of one compound can differ by 70%. It differed from 16 less certain values, most of which include defects' resistance, by a factor of 1.9 on average (15 too low).", "conventional_cell_by_method": {"r²SCAN": {"a_A": 2.6765, "b_A": 8.7035, "c_A": 4.6707}, "PBEsol": {"a_A": 2.6658, "b_A": 8.6675, "c_A": 4.6538}, "RPBE": {"a_A": 2.7066, "b_A": 8.8082, "c_A": 4.7284}}, "primitive_cell_in_r²SCAN": {"vectors_A": [[-1.3383, 4.3517, 2.3354], [1.3383, -4.3517, 2.3354], [1.3383, 4.3517, -2.3354]], "fractional_sites": [["Li", 0.9999, 0.9999, 0.0], ["Ir", 0.5164, 0.0164, 0.5], ["Ir", 0.565, 0.3247, 0.2403], ["Ir", 0.0844, 0.3247, 0.7597]]}, "by_method": {"r²SCAN": {"resistivity_uohm_cm": {"295 K": {"along a": 9.06, "along b": 22.8, "along c": 16.9, "mean": 14.1}, "373 K": {"along a": 11.7, "along b": 29.5, "along c": 21.8, "mean": 18.1}, "673 K": {"along a": 21.6, "along b": 55.4, "along c": 40.7, "mean": 33.7}}, "at_295_K": {"mean_free_path_nm": {"along a": 6.11, "along b": 4.79, "along c": 5.09}, "current_weighted_mean_free_path_nm": {"along a": 6.99, "along b": 5.58, "along c": 5.59}}, "on_the_0_K_Fermi_surface": {"electron_phonon_coupling": 0.457, "transport_coupling": {"along a": 0.507, "along b": 0.473, "along c": 0.494}, "log_mean_phonon_meV": 15.8, "squared_plasma_energy_eV2": {"along a": 61.5, "along b": 23.3, "along c": 32.7}}}, "PBEsol": {"resistivity_uohm_cm": {"295 K": {"along a": 9.49, "along b": 23.9, "along c": 17.2, "mean": 14.6}, "373 K": {"along a": 12.2, "along b": 30.9, "along c": 22.2, "mean": 18.8}, "673 K": {"along a": 22.4, "along b": 57.4, "along c": 41.2, "mean": 34.7}}, "at_295_K": {"mean_free_path_nm": {"along a": 5.81, "along b": 4.46, "along c": 4.97}, "current_weighted_mean_free_path_nm": {"along a": 6.72, "along b": 5.23, "along c": 5.48}}, "on_the_0_K_Fermi_surface": {"electron_phonon_coupling": 0.444, "transport_coupling": {"along a": 0.483, "along b": 0.463, "along c": 0.473}, "log_mean_phonon_meV": 15.9, "squared_plasma_energy_eV2": {"along a": 56.6, "along b": 21.8, "along c": 31.0}}}, "RPBE": {"resistivity_uohm_cm": {"295 K": {"along a": 10.5, "along b": 26.4, "along c": 19.2, "mean": 16.2}, "373 K": {"along a": 13.4, "along b": 34.1, "along c": 24.7, "mean": 20.8}, "673 K": {"along a": 24.7, "along b": 63.8, "along c": 46.0, "mean": 38.5}}, "at_295_K": {"mean_free_path_nm": {"along a": 5.41, "along b": 4.21, "along c": 4.56}, "current_weighted_mean_free_path_nm": {"along a": 6.25, "along b": 4.95, "along c": 5.04}}, "on_the_0_K_Fermi_surface": {"electron_phonon_coupling": 0.455, "transport_coupling": {"along a": 0.503, "along b": 0.471, "along c": 0.49}, "log_mean_phonon_meV": 14.9, "squared_plasma_energy_eV2": {"along a": 53.5, "along b": 20.2, "along c": 28.8}}}, "r²SCAN with spin–orbit coupling": {"resistivity_uohm_cm": {"295 K": {"along a": 10.8, "along b": 28.7, "along c": 22.3, "mean": 17.4}, "373 K": {"along a": 13.9, "along b": 37.1, "along c": 28.7, "mean": 22.5}, "673 K": {"along a": 25.8, "along b": 69.1, "along c": 53.2, "mean": 41.6}}, "at_295_K": {"mean_free_path_nm": {"along a": 5.4, "along b": 4.2, "along c": 4.47}, "current_weighted_mean_free_path_nm": {"along a": 6.13, "along b": 4.9, "along c": 4.92}}, "on_the_0_K_Fermi_surface": {"electron_phonon_coupling": 0.461, "transport_coupling": {"along a": 0.501, "along b": 0.481, "along c": 0.492}, "log_mean_phonon_meV": 15.8, "squared_plasma_energy_eV2": {"along a": 51.9, "along b": 19.1, "along c": 25.0}}}}, "mean_resistivity_at_295_K": {"range_across_methods_as_percent_of_their_mean": 22.0, "over_copper's_in_the_same_functional": {"r²SCAN": 8.48, "PBEsol": 9.01, "RPBE": 8.67, "r²SCAN with spin–orbit coupling": 10.5}}, "convergence_in_r²SCAN_at_295_K": {"meshes": {"electrons": [25, 25, 25], "phonons": [5, 5, 5], "scattering": [24, 24, 24]}, "compared_with": "only a scattering mesh of half the divisions", "largest_change_of_the_resistivity_along_an_axis_percent": 1.0}, "run_times": ["relaxation of the crystal, with no result as it ran out of memory, 3 runs: 191 to 382 s each on 32 vCPUs (AMD EPYC).", "r²SCAN relaxation of the crystal, with a search for lower electronic states, in the DFT code (4 atoms): 103 s on one H100.", "PBEsol relaxation of the crystal, with a search for lower electronic states, in the DFT code (4 atoms): 58 s on one H100.", "RPBE relaxation of the crystal, with a search for lower electronic states, in the DFT code (4 atoms): 84 s on one H100.", "r²SCAN phonons and phonon-limited resistivity, in the DFT code (4 atoms): 546 s on one H100.", "PBEsol phonons and phonon-limited resistivity, in the DFT code (4 atoms): 2,164 s on 32 vCPUs (Intel Xeon).", "RPBE phonons and phonon-limited resistivity, in the DFT code (4 atoms): 6,575 s on 32 vCPUs (Intel Xeon).", "r²SCAN with spin–orbit coupling phonons and phonon-limited resistivity, in the DFT code, in which at least one calculation stopped for want of memory: 41,724 s on 32 vCPUs (AMD EPYC).", "r²SCAN with spin–orbit coupling phonons and phonon-limited resistivity, in the DFT code, 2 runs (4 atoms): 4,091 to 4,550 s each on one H100.", "r²SCAN phonons and phonon-limited resistivity, in the DFT code (4 atoms): 15,674 s on 32 vCPUs (Intel Xeon).", "PBEsol phonons and phonon-limited resistivity, in the DFT code (4 atoms): 170 s on one H100.", "RPBE phonons and phonon-limited resistivity, in the DFT code (4 atoms): 242 s on one H100."]}